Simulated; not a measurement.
{"fragment": "Ru(chd)(CO)3", "formula": "RuC9H8O3", "covered_by": "O*, 12 in the cell, or 7.5 a nm²", "abbreviations": {"chd": "1,3-cyclohexadiene, C6H8"}, "face": "Ru(0001)", "about": "Part of a network of reactions for the thermal atomic layer deposition of Ru on itself. The slab was cut from the crystal at rev-vdW-DF2's lattice (a = 2.711, c = 4.276 Å), and is 6.4 Å thick, with its lowest 50% of atoms held. In rev-vdW-DF2's tests of this slab with Cl, CO and an adatom, a finer k-mesh than the energies' moved an energy of adsorption by up to 0.01 eV (0.5%), a wider cell (where the site was the same) by 0.01 eV (0.6%), and more held layers by 0.07 eV (3.3%), where the percentages are of those energies' mean size.", "method": "Plane-wave PAW DFT in our DFT code. rev-vdW-DF2 made the structures and vibrations, from starts that learned potentials proposed, and r²SCAN+rVV10, optB88-vdW and RPBE are single points on those structures. optB88-vdW is close kin to rev-vdW-DF2, so their agreement shows little. RPBE has no dispersion, so it binds large fragments too weakly, to the slab and to each other. A star marks what is adsorbed. Energies are electronic, with no zero-point energy unless they say so. PET-MAD ran with D3 dispersion. The slab is Ru100, with its lowest 50 atoms held, in a cell of 1.59 nm² by 27.5 Å, with a dipole correction. Its k-mesh is 2×2 shifted for structures and 3×3 shifted for energies, which are extrapolated from a Gaussian smearing of 0.2 eV. Each energy had a search for lower electronic states. rev-vdW-DF2's also tested for a magnet, and the other methods have spin only where it found one. In a bond or a structure the slab's atoms are marked (s) and the layer's (l), and z is from the slab's highest atom under the layer alone. Atoms count as bonded within 1.22 times the sum of their covalent radii plus 0.1 Å, and hollows of different stacking aren't told apart. Wavenumbers are with the slab held still, so by the reduced mass the stretch of a bond to one of its atoms is too low, by up to about half where that atom is much the lighter. The layer is held still too, so the stretch of a heavy atom's bond to one of its light atoms can be several times too low. The layer's copies are spectators, and whatever the equation names is added to them. Every structure has that same count, which stay whole on the slab but are arranged anew, and its energy is taken against the layer alone, as its own search arranged it, which needn't be the lowest way. What is added can squeeze the spectators into the rest of a small cell, which can cost more than on a wide face at this coverage. Only a metal atom that is added, bare or in a complex, may bond to spectators, and not if one of its ligands is their like. Any other bond to one counts as another species, and so as another step. Whether such a layer would form, or last at a process's temperature, isn't tested here.", "the_layer_alone_in_rev-vdW-DF2": {"copies_by_their_bonds": {"O to 3 Ru": 12}}, "known_errors": ["Against 9 binding energies of H, O and small molecules on Ru, Rh and Ir, derived from measurements, the mean absolute error was 0.33 eV (29% of the mean size) in rev-vdW-DF2, 0.49 (43%) in r²SCAN+rVV10, 0.33 (29%) in optB88-vdW and 0.29 (25%) in RPBE. In rev-vdW-DF2, all of them were too strong. RPBE's error is mostly that of NH₃ and two alkanes, which it binds too weakly or not at all. In rev-vdW-DF2, 7 differences between them of over 0.2 eV (0.61 on average) were 25% off, and 100% had the right sign. So rev-vdW-DF2 missed our pass mark (0.2 eV and 25%, with differences under 50% off and 85% right in sign). Trends between faces are barely tested. No measured case had a halogen, a precursor or a large ligand, or was on Mo or a compound.", "In all 26 whole reactions that were checked against tabulated enthalpies (of metal halides, carbonyls and RuO₄), all four methods put the way from the gaseous precursor to the film too far uphill, by a mean 1.6 to 1.9 eV a molecule (47% to 57% of the mean size). Their spread doesn't show this error, and how it's shared among the steps is unknown.", "That check is of clean faces. Among spectators only two values were checked, water's binding among O on Ru and CO's barrier to burning among O on Rh (with 0.44 of a layer, against the measured 0.5), and the mean absolute error was 0.18 eV (20% of the mean size) in rev-vdW-DF2, 0.33 (37%) in r²SCAN+rVV10, 0.18 (21%) in optB88-vdW and 0.27 (30%) in RPBE. These are too few for a pass.", "A lower arrangement may exist. A fragment that is no step's reactant has seldom had such a start.", "Of 161 random states and tops on covered faces, a search twice as long from another seed found one lower by over 0.1 eV for 29 (18%), by 1.12 eV at most, and only a higher one for 25. It found one for 1 of the 2 that had none.", "In 14 random cases with no spin in the narrower cells, VASP's r²SCAN+rVV10 gave the saddles' heights over their two ends within 0.008 eV of this program's on average (1.0% of their mean size), and 0.04 eV at worst."], "search": "The learned potential PET-MAD relaxed 56 starts, and then 32 changes to the lowest. The starts brought the free molecule down onto the layer or into a hole in it, or took its poses from the clean face, so a lower form may lie behind a barrier. Another learned potential relaxed the lowest again. DFT relaxed 5 of the proposed structures.", "reaction": "Ru(chd)(CO)3(g) → Ru(chd)(CO)3*", "its_energy_eV": {"covered": {"rev-vdW-DF2": -2.61, "r²SCAN+rVV10": -3.08, "optB88-vdW": -2.42, "RPBE": -0.05, "range": "3.03 eV, 149% of their mean size (0.66 eV without RPBE)", "signs": "agree"}, "clean": {"rev-vdW-DF2": -3.74, "r²SCAN+rVV10": -4.39, "optB88-vdW": -3.45, "RPBE": -1.2}}, "rise_from_the_clean_face_eV": {"rev-vdW-DF2": 1.12, "r²SCAN+rVV10": 1.31, "optB88-vdW": 1.02, "RPBE": 1.14, "range": "0.29 eV, 25% of their mean size (0.29 eV without RPBE)", "signs": "agree"}, "entrance": "PET-MAD pressed the molecule through the layer onto the slab and lifted it off in several ways, and DFT relaxed only the highest point of the lowest one or two, with the height of its centre held and springs that keep its bonds from stretching far, which can raise it. A point whose layer then moved by over 0.8 Å is passed over, so the easiest way in may be lower. It lay 2.9 Å from the slab, and at -0.44 eV against the free molecule in rev-vdW-DF2. So no clear barrier over the gas was seen, but the potential may hide one further in.", "in_rev-vdW-DF2": {"bonded": "Ru to 3 Ru; C to 1 Ru; C to 3 Ru (×2); O to 1 Ru (×2)", "bonded_on_the_clean_face": "Ru to 3 Ru; C to 3 Ru (×3); O to 1 Ru (×3)", "bonds_to_the_slab_Å": {"Ru1–Ru(s)": [2.67, 2.78, 3.12], "C16–Ru(s)": [1.95], "C18–Ru(s)": [2.07, 2.36, 2.38], "O19–Ru(s)": [2.21], "C20–Ru(s)": [2.11, 2.15, 2.3], "O21–Ru(s)": [2.18]}, "own_bonds_Å": {"Ru1–C2": 2.17, "Ru1–C4": 2.2, "C2–C4": 1.43, "Ru1–C6": 2.27, "C4–C6": 1.43, "C6–C8": 1.5, "C8–C11": 1.53, "Ru1–C14": 2.26, "C2–C14": 1.43, "C11–C14": 1.51, "Ru1–C16": 2.2, "C16–O17": 1.2, "Ru1–C18": 2.04, "C18–O19": 1.24, "Ru1–C20": 2.1, "C20–O21": 1.25}, "bader_charge_e": -0.81, "bader_charges_e": {"Ru1": 0.66, "C2": -0.09, "C4": -0.09, "C6": -0.09, "C8": 0.06, "C11": 0.06, "C14": -0.08, "C16": 0.68, "O17": -1.1, "C18": 0.48, "O19": -1.07, "C20": 0.39, "O21": -1.05}, "work_function_eV": {"the_layer_alone": 6.06, "with_it": 5.11}, "wavenumbers_cm-1": "56 64 81 95 125 140 154 174 198 213 226 261 269 301 325 336 341 361 368 389 420 442 459 471 498 537 551 566 609 777 830 848 868 884 939 947 992 1001 1011 1063 1115 1129 1163 1214 1263 1305 1331 1379 1395 1413 1419 1431 1449 1455 1694 2915 2929 2972 3031 3065 3074 3089 3106", "to_the_nearest_spectators_Å": ["C20–O(l) 2.76", "O17–O(l) 3.36", "O19–O(l) 3.41"], "structure_Å": "Ru1 0.00 0.00 2.23; C2 -0.59 0.83 4.14; H3 -1.47 1.47 4.15; C4 -0.68 -0.59 4.24; H5 -1.65 -1.09 4.31; C6 0.53 -1.30 4.02; H7 0.45 -2.37 3.81; C8 1.85 -0.83 4.57; H9 2.67 -1.19 3.93; H10 2.01 -1.31 5.55; C11 1.88 0.70 4.69; H12 2.83 1.11 4.35; H13 1.75 1.01 5.75; C14 0.73 1.32 3.91; H15 0.84 2.36 3.61; C16 -1.18 -1.80 1.75; O17 -1.67 -2.67 2.41; C18 1.92 0.19 1.58; O19 2.94 0.76 2.02; C20 -0.76 1.79 1.45; O21 -0.81 2.93 1.97; Ru(s) -0.86 -1.26 -0.09; Ru(s) 1.87 -1.18 0.03; Ru(s) 0.58 1.14 -0.11; Ru(s) 3.28 1.10 -0.14; Ru(s) -2.15 1.10 0.02; Ru(s) -0.74 3.47 -0.14; O(l) -3.50 1.97 1.21; O(l) -4.78 -1.98 1.35; O(l) 6.01 -0.46 1.19"}, "run_times": ["a search for a fragment's layers with the learned potential PET-MAD (137 atoms): 3,325 s on 16 vCPUs (AMD EPYC).", "anneals by molecular dynamics, and relaxations with a learned potential, and not DFT (112 atoms): 113 s on one shared H100.", "relaxations with a learned potential, and not DFT, 2 runs (112 to 133 atoms): 1 to 2 s each on one shared H100.", "rev-vdW-DF2 relaxation of a slab in our DFT code, 9 runs (112 to 133 atoms): 83 to 1,653 s each on 16 vCPUs (AMD EPYC, Intel Xeon).", "rev-vdW-DF2 single point on a slab in our DFT code, with a search for lower electronic states, 5 runs (112 to 133 atoms): 66 to 2,030 s each on 16 vCPUs (AMD EPYC).", "a search for a fragment's poses with the learned potential PET-MAD (121 atoms): 662 s on 16 vCPUs (AMD EPYC).", "a search for a fragment's poses among spectators with the learned potential PET-MAD, 2 runs (133 atoms): 906 to 1,106 s each on 16 vCPUs (AMD EPYC).", "r²SCAN+rVV10 single point on a slab in our DFT code, with a search for lower electronic states, 3 runs (112 to 133 atoms): 410 to 527 s each on 16 vCPUs (AMD EPYC).", "optB88-vdW single point on a slab in our DFT code, with a search for lower electronic states, 3 runs (112 to 133 atoms): 93 to 506 s each on 16 vCPUs (AMD EPYC, Intel Xeon).", "RPBE single point on a slab in our DFT code, with a search for lower electronic states, 3 runs (112 to 133 atoms): 111 to 112 s each on 16 vCPUs (AMD EPYC).", "rev-vdW-DF2 force constants of an adsorbate by finite differences in our DFT code, 4 runs (133 atoms): 1,287 to 2,371 s each on 16 vCPUs (AMD EPYC, Intel Xeon).", "rev-vdW-DF2 relaxation with a molecule's height held in our DFT code, with the learned potential PET-MAD choosing the steps (133 atoms): 924 s on 16 vCPUs (AMD EPYC).", "a run of our DFT code that needed more memory (133 atoms): 890 s on 16 vCPUs (AMD EPYC).", "rev-vdW-DF2 single point on a slab in our DFT code, with a search for lower electronic states (133 atoms): 464 s on 32 vCPUs (AMD EPYC)."]}